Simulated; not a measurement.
{"formula": "Na2GdCl5", "space_group": "Pnma", "property": "phonon spectrum", "method": {"name": "harmonic phonons by finite displacements in r²SCAN", "program": "The DFT code for the forces and phonopy 4.13 for the interpolation, with our own scripts for the force constants and sums", "known_error": "In our tests of r²SCAN on magnetic insulators, mostly with a U, the highest optical frequency at Γ, without any longitudinal shift, was typically 1% from the measured one and at worst 35% (17 crystals), and the entropy, which lacks the spins' part, up to 22% too low (4)."}, "notes": ["The force constants are from frozen waves at 8 distinct wavevectors, on a superlattice that is at least 15 Å across.", "The LO–TO splitting is from Born charges and ε∞ found by perturbation theory with PBEsol, on the crystal as relaxed in PBEsol, so the longitudinal modes and the highest frequency are less sure than the rest.", "The sums over the modes are given whether or not the crystal survives to each temperature, and leave out anharmonicity, thermal expansion and the spins' part.", "An instability between the calculated wavevectors could be missed, as could a weak one to a uniform strain.", "The Debye temperature is that of a Debye spectrum with the same mean frequency, and can lie far from the usual one, which rests on the sound waves.", "The dispersion's lines are in the reciprocal axes of the conventional cell, and run from Γ up to the wave that doubles the primitive cell. A point with * is interpolated, which is least sure for the lowest branches, and can make a real mode imaginary. At ζ = 0 the longitudinal modes have their shift for that direction. Only the lowest and the highest modes are listed, and … stands for the rest.", "Wavevectors q are in the reciprocal axes of the conventional cell.", "The remaining notes are on the crystal's structure and ground state.", "The gap of a halide in r²SCAN is typically 25 to 35% too narrow, by our tests.", "r²SCAN can choose the wrong magnetic order, or give one to a crystal that really has none."], "caution": "The crystal's structure or ground state is in some doubt; see the notes after the results.", "values": {"has_imaginary_modes": false, "highest_frequency_cm-1": 274, "optical_frequencies_at_gamma_cm-1": [25, 30, 43, 45, 48, 54, 55, 57, 61, 63, 66, 68, 72, 72, 74, 75, 77, 82, 82, 84, 89, 89, 90, 92, 94, 95, 95, 95, 96, 98, 99, 103, 104, 105, 106, 108, 109, 112, 112, 112, 112, 114, 115, 116, 117, 118, 125, 125, 128, 132, 137, 138, 139, 139, 140, 145, 149, 151, 152, 153, 159, 160, 163, 179, 180, 181, 181, 184, 187, 194, 196, 200, 202, 202, 205, 213, 214, 215, 216, 218, 219, 222, 226, 232, 234, 234, 238, 243, 253, 254, 257, 269, 274], "frequencies_at_zone_boundary_cm-1": {"q = (1/2, 0, 0)": [19, 19, 27, 27, 35, 35, 45, 45, 56, 56, 58, 58, 67, 67, 70, 70, 77, 77, 78, 78, 83, 83, 84, 84, 89, 89, 91, 91, 96, 96, 97, 97, 99, 99, 100, 100, 106, 106, 109, 109, 110, 110, 114, 114, 114, 114, 116, 116, 123, 123, 126, 126, 133, 133, 139, 139, 146, 146, 149, 149, 157, 157, 159, 159, 164, 164, 177, 177, 182, 182, 187, 187, 197, 197, 202, 202, 210, 210, 214, 214, 218, 218, 221, 221, 222, 222, 234, 234, 241, 241, 254, 254, 258, 258, 272, 272], "q = (0, 1/2, 0)": [29, 29, 34, 34, 37, 37, 49, 49, 56, 56, 62, 62, 66, 66, 67, 67, 78, 78, 82, 82, 85, 85, 88, 88, 89, 89, 92, 92, 96, 96, 97, 97, 101, 101, 103, 103, 106, 106, 111, 111, 111, 111, 113, 113, 114, 114, 120, 120, 123, 123, 125, 125, 131, 131, 134, 134, 144, 144, 149, 149, 155, 155, 160, 160, 170, 170, 170, 170, 181, 181, 186, 186, 195, 195, 198, 198, 205, 205, 205, 205, 218, 218, 219, 219, 230, 230, 233, 233, 244, 244, 248, 248, 270, 270, 274, 274], "q = (1/2, 1/2, 0)": [33, 33, 33, 33, 44, 44, 44, 44, 59, 59, 59, 59, 68, 68, 68, 68, 82, 82, 82, 82, 86, 86, 86, 86, 88, 88, 88, 88, 97, 97, 97, 97, 104, 104, 104, 104, 107, 107, 107, 107, 113, 113, 113, 113, 119, 119, 119, 119, 124, 124, 124, 124, 127, 127, 127, 127, 145, 145, 145, 145, 159, 159, 159, 159, 170, 170, 170, 170, 187, 187, 187, 187, 194, 194, 194, 194, 208, 208, 208, 208, 215, 215, 215, 215, 231, 231, 231, 231, 246, 246, 246, 246, 272, 272, 272, 272], "q = (0, 0, 1/2)": [34, 34, 38, 38, 49, 49, 50, 50, 54, 54, 56, 56, 63, 63, 63, 63, 70, 70, 75, 75, 82, 82, 83, 83, 89, 89, 89, 89, 91, 91, 94, 94, 99, 99, 103, 103, 104, 104, 108, 108, 112, 112, 116, 116, 117, 117, 118, 118, 123, 123, 128, 128, 128, 128, 137, 137, 145, 145, 148, 148, 148, 148, 157, 157, 164, 164, 173, 173, 188, 188, 190, 190, 195, 195, 203, 203, 205, 205, 213, 213, 218, 218, 224, 224, 233, 233, 234, 234, 246, 246, 249, 249, 254, 254, 272, 272], "q = (1/2, 0, 1/2)": [34, 34, 39, 39, 50, 50, 53, 53, 53, 53, 59, 59, 64, 64, 64, 64, 70, 70, 77, 77, 82, 82, 85, 85, 87, 87, 89, 89, 92, 92, 92, 92, 98, 98, 102, 102, 103, 103, 110, 110, 113, 113, 115, 115, 117, 117, 120, 120, 123, 123, 126, 126, 128, 128, 128, 128, 144, 144, 150, 150, 152, 152, 153, 153, 168, 168, 178, 178, 181, 181, 190, 190, 196, 196, 207, 207, 213, 213, 216, 216, 216, 216, 218, 218, 227, 227, 233, 233, 243, 243, 253, 253, 255, 255, 273, 273], "q = (0, 1/2, 1/2)": [39, 39, 39, 39, 48, 48, 49, 49, 57, 57, 67, 67, 68, 68, 73, 73, 77, 77, 78, 78, 79, 79, 82, 82, 85, 85, 92, 92, 95, 95, 97, 97, 100, 100, 103, 103, 107, 107, 109, 109, 109, 109, 114, 114, 118, 118, 119, 119, 121, 121, 124, 124, 127, 127, 134, 134, 145, 145, 146, 146, 153, 153, 155, 155, 165, 165, 171, 171, 180, 180, 183, 183, 193, 193, 199, 199, 205, 205, 210, 210, 226, 226, 227, 227, 230, 230, 232, 232, 237, 237, 250, 250, 270, 270, 271, 271], "q = (1/2, 1/2, 1/2)": [44, 44, 44, 44, 49, 49, 49, 49, 63, 63, 63, 63, 69, 69, 69, 69, 76, 76, 76, 76, 81, 81, 81, 81, 88, 88, 88, 88, 94, 94, 94, 94, 104, 104, 104, 104, 107, 107, 107, 107, 114, 114, 114, 114, 118, 118, 118, 118, 122, 122, 122, 122, 128, 128, 128, 128, 144, 144, 144, 144, 154, 154, 154, 154, 171, 171, 171, 171, 181, 181, 181, 181, 197, 197, 197, 197, 205, 205, 205, 205, 226, 226, 226, 226, 231, 231, 231, 231, 246, 246, 246, 246, 270, 270, 270, 270]}, "dispersion_cm-1": {"(ζ, 0, 0)": {"ζ = 0": [0, 0, 0, 25, 30, 43, 45, 48, 54, 55, 57, 61, 63, 66, 68, 72, 73, "…", 254, 256, 257, 270, 274], "ζ = 1/4*": [10, 14, 24, 25, 32, 37, 39, 55, 55, 56, 56, 58, 64, 67, 67, "…", 256, 257, 257, 271, 273], "ζ = 1/2": [19, 19, 27, 27, 35, 35, 45, 45, 56, 56, 58, 58, 67, 67, 70, 70, 77, 77, 77, 77, 83, 83, 84, 84, 89, 89, 91, 91, 97, 97, "…", 234, 234, 241, 241, 254, 254, 258, 258, 272, 272]}, "(0, ζ, 0)": {"ζ = 0": [0, 0, 0, 25, 30, 43, 45, 48, 54, 55, 57, 61, 63, 68, 70, 72, 72, "…", 254, 257, 267, 269, 274], "ζ = 1/4*": [14, 19, 32, 32, 40, 42, 47, 50, 51, 53, 55, 62, 63, 64, 69, "…", 253, 256, 271, 272, 274], "ζ = 1/2": [29, 29, 34, 34, 37, 37, 49, 49, 56, 56, 62, 62, 66, 66, 67, 67, 78, 78, 82, 82, 85, 85, 88, 88, 89, 89, 92, 92, 96, 96, "…", 233, 233, 244, 244, 248, 248, 270, 270, 274, 274]}, "(0, 0, ζ)": {"ζ = 0": [0, 0, 0, 25, 30, 43, 45, 48, 54, 55, 57, 61, 63, 66, 68, 72, 72, "…", 253, 255, 257, 269, 274], "ζ = 1/4*": [20, 21, 30, 34, 40, 46, 47, 47, 54, 55, 57, 59, 60, 64, 66, "…", 253, 253, 257, 270, 274], "ζ = 1/2": [34, 34, 38, 38, 49, 49, 50, 50, 54, 54, 55, 55, 63, 63, 63, 63, 70, 70, 75, 75, 82, 82, 83, 83, 89, 89, 89, 89, 91, 91, "…", 234, 234, 246, 246, 249, 249, 254, 254, 272, 272]}}, "density_of_states": {"bin_width_cm-1": 20, "percent_of_modes": [0, 4, 7, 9, 14, 16, 9, 8, 5, 7, 7, 6, 5, 3]}, "mean_frequency_cm-1": 136, "mean_frequency_by_element_cm-1": {"Na": 104, "Gd": 110, "Cl": 155}, "debye_temperature_of_the_mean_frequency_K": 262, "widest_gap_cm-1": 0, "zero_point_energy_meV_per_atom": 25.4, "vibrational_free_energy_meV_per_atom": {"50 K": 24, "100 K": 19, "200 K": -5, "298 K": -41, "600 K": -193, "1000 K": -455}, "vibrational_entropy_J_per_K_mol_atoms": {"50 K": 5.8, "100 K": 15.5, "200 K": 29.9, "298 K": 39.2, "600 K": 56.3, "1000 K": 68.9}, "isochoric_heat_capacity_J_per_K_mol_atoms": {"50 K": 10.0, "100 K": 18.0, "200 K": 22.7, "298 K": 23.9, "600 K": 24.7, "1000 K": 24.8}, "isochoric_specific_heat_at_298_K_J_per_g_K": 0.502, "mean_on_site_force_constant_N_per_m": {"Na": 16, "Gd": 156, "Cl": 59}, "rms_displacement_along_one_axis_at_298_K_Å": {"Na": 0.215, "Gd": 0.112, "Cl": 0.155}, "rms_displacement_along_one_axis_at_0_K_Å": {"Na": 0.09, "Gd": 0.038, "Cl": 0.064}, "rms_displacement_by_axis_at_298_K_Å": {"Na": {"a": 0.189, "b": 0.222, "c": 0.23}, "Gd": {"a": 0.119, "b": 0.101, "c": 0.115}, "Cl": {"a": 0.155, "b": 0.16, "c": 0.15}}}, "structure": {"cell": {"a": 12.009, "b": 8.249, "c": 7.665}, "sites": [["Na", "8d", 0.1757, 0.003, 0.0235], ["Gd", "4c", 0.4936, 0.25, 0.0847], ["Cl", "4c", 0.2124, 0.25, 0.3181], ["Cl", "4c", 0.3196, 0.25, 0.8586], ["Cl", "4c", 0.4932, 0.25, 0.4439], ["Cl", "8d", 0.0893, 0.0454, 0.6631]], "relaxed_in": "r²SCAN", "starting_structure": "a calculated one from the Materials Project"}, "ground_state": {"method": "r²SCAN", "program": "dft", "energy_above_hull_meV_per_atom": 8, "magnetic_order": "ferromagnetic", "kind_of_order_is_decided_in_this_method": false}, "notes_on_the_results": {"notes": ["The optical frequencies at Γ are without the shift of the longitudinal modes, which takes none above the highest.", "The zone's boundary is listed only where a wave doubles the cell. The softest mode there has 53% of its kinetic energy on Cl, 25% on Gd and 22% on Na.", "The spectrum has no gap wider than 6 cm⁻¹.", "The forces are those of its calculated ferromagnetic order at 0 K.", "The remaining notes are on the crystal's structure and ground state.", "The magnetic order is undecided, since the lowest states are too close to rank with confidence."]}, "run_times": {"this_property": ["r²SCAN single point, 120 runs (spin-polarised): from 27 s (32 atoms, 16 k-points) to 3.1 min (64 atoms, 8 k-points) on 16 vCPUs (Intel Xeon), summing to 2.7 h.", "PBEsol single point (32 atoms, 18 k-points, spin-polarised): 58 s on 4 vCPUs (Intel Xeon).", "PBEsol single point (32 atoms, 72 k-points, spin-polarised): 37 s on 16 vCPUs (Intel Xeon).", "PBEsol relaxation (32 atoms, 18 k-points, spin-polarised, 6 steps): 25 s on 16 vCPUs (Intel Xeon).", "PBEsol single point with band energies, 3 runs (32 atoms, 72 k-points, spin-polarised): from 58 s (bands at 28 k-points) to 88 s (bands at 37 k-points) on 16 vCPUs (Intel Xeon), summing to 3.7 min.", "PBEsol DFPT permittivity and Born charges with their ground state (32 atoms, 24 k-points, further k-points of its own for the field's response, spin-polarised): 3.5 min on 16 vCPUs (Intel Xeon).", "phonopy, phonon spectrum and thermal properties from given force constants (32 atoms): 11 s on 4 vCPUs (Intel Xeon).", "phonopy, phonon density of states from given force constants (32 atoms): 2 s on 4 vCPUs (Intel Xeon).", "phonopy, phonon dispersion from given force constants (32 atoms): 2 s on 4 vCPUs (Intel Xeon).", "Together these used 45 vCPU-hours."]}}